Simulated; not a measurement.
{"formula": "InAl2Sb3", "space_group": "Cc", "property": "point defect", "of": {"defect": "C on Sb's site", "site": ["Sb", "4a", 0.1311, 0.2583, 0.8701]}, "method": {"name": "HSE06 supercell at one k-point, with the atoms held where r²SCAN+rVV10 left them after a search in PBEsol, and corrected for its size", "program": "VASP 6.6.1, with our DFT code for the band gap and the permittivities, and pydefect 0.10.1 for the correction", "known_error": "Only two deep acceptors' levels were checked, which were 0.06 and 0.13 eV deeper than measured."}, "notes": ["Only the nearest neighbours are listed, so longer bonds may be left out.", "A shallow level's depth isn't the hybrid's own, since the model takes its mass and permittivity from the study in r²SCAN.", "The remaining notes are on the crystal's structure and ground state.", "The gap in r²SCAN+rVV10 is typically 20 to 30% too narrow, by our tests.", "With spin–orbit coupling a gap in r²SCAN+rVV10 is usually too narrow, so it needn't be nearer the real one than the gap without."], "caution": "Some of these results are doubtful; see the notes after them.", "structure": {"cell": {"a": 7.675, "b": 13.308, "c": 7.675, "beta": 109.31}, "sites": [["In", "4a", 0, 0.0856, 0], ["Al", "4a", 0.0003, 0.253, 0.5006], ["Al", "4a", 0.0006, 0.4171, 1.0001], ["Sb", "4a", 0.1111, 0.4177, 0.3686], ["Sb", "4a", 0.1311, 0.2583, 0.8701], ["Sb", "4a", 0.1344, 0.0909, 0.3869]], "relaxed_in": "r²SCAN+rVV10", "starting_structure": "a calculated one from the Alexandria database"}, "values": {"host_band_gap_eV": 1.62, "stable_charges": [0, -1], "transition_levels": [{"charges": "0/-1", "above_valence_band_eV": 0.03, "below_conduction_band_eV": 1.59, "kind": "shallow acceptor"}]}, "ground_state": {"method": "r²SCAN+rVV10", "program": "our DFT code", "energy_above_hull_meV_per_atom": 1, "magnetic_order": "none"}, "notes_on_the_results": {"notes": ["Charges from +1 to −1 were calculated, in a supercell of 48 atoms whose images lie 11.7 Å apart. There, at one mean-value k-point, away from Γ, VASP relaxed eleven defect structures with PBEsol, and then, with r²SCAN+rVV10, the best at each charge that the defect held. A relaxation stops, often at its first step in the second functional, once it is predicted to gain under 4 meV more in the first or 8 meV in the second, and that gain is counted. One that runs out of steps may have up to 50 meV left. The size correction (after Kumagai and Oba) uses a static permittivity of 12.8 to 12.9 by axis. Of three sites it is on the one that is lowest at a charge of −1, by 0.02 and 0.19 eV in PBEsol. Its other charges were started only there, and on another site its levels may differ.", "VASP then ran HSE06 on two of the defect's structures and on the perfect cell, with the atoms held. Those are the states that were stable in r²SCAN or might become so, and the hybrid hasn't tested any other charge. The valence-band top is the perfect cell's highest level, moved by r²SCAN's step from its k-point to the true top, and the gap of 1.6 eV is HSE06's by our DFT code. These values leave out spin–orbit coupling, which narrows the ground state's gap by 0.21 eV.", "As the Fermi level rises through the gap, the defect's charge goes from 0 to −1. (0/−1) is shallow: no deeper state of its hole was found, and a hydrogen-like model with a calculated band mass of 0.35 free-electron masses binds it by roughly 0.029 eV. No positive state was found to be stable in the gap.", "Counting from the valence-band top, the study from r²SCAN+rVV10's energies, in the same gap, has (0/−1) shallow, about 0.029 eV from the valence-band top by a hydrogen-like model.", "At a charge of −1, it has 3 Al at 2.02 Å and 1 In at 2.34 Å, where Sb had 3 Al at 2.68 Å and 1 In at 2.82 Å.", "In HSE06 some of the charge is in a band at a charge of 0, so that state is left out.", "These further numbers aren't settled. A state at a charge of 0 isn't counted, since some of the charge is in a band. If it is counted, then by HSE06's own states, at 0 and −1, (0/−1) lies 0.20 eV above the valence-band top. The energy of so spread a hole depends on the cell. At its one k-point, the perfect crystal's highest filled level lies 0.09 eV below the valence-band top, and the hole gains up to 0.09 eV by exchange with itself."]}, "run_times": {"this_property": ["Our DFT code, r²SCAN single point, 2 runs (12 atoms): 11 s (3×3×3 k-mesh) and 29 s (5×5×5 k-mesh) on 4 vCPUs (AMD EPYC).", "Our DFT code, r²SCAN single point with band energies (12 atoms, 3×3×3 k-mesh, bands at 72 k-points): 20 s on 16 vCPUs (AMD EPYC).", "Our DFT code, r²SCAN single point with band energies, 3 runs (12 atoms): from 13 s (3×3×3 k-mesh, bands at 8 k-points) to 20 s (4×4×4 k-mesh, bands at 4 k-points) on 4 vCPUs (AMD EPYC), summing to 53 s.", "Our DFT code, HSE06 single point with band energies (12 atoms, 36 k-points, bands at 2 k-points): 2.5 min on 16 vCPUs (AMD EPYC).", "Our DFT code, r²SCAN DFPT Γ-point phonons, permittivity and Born charges with their ground state (12 atoms, 4×4×4 k-mesh, 6×6×6 k-mesh for the density and further k-points of its own for the field's response): 7.3 min on 16 vCPUs (AMD EPYC).", "pydefect, finite-size charge corrections, 11 runs: 2 to 4 s each on 4 vCPUs (AMD EPYC), summing to 28 s.", "Its runs, timed or not, include those on the perfect crystal, and the semilocal search for the defect's structures."]}}